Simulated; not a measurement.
{"formula": "(NH4)2NaInF6", "space_group": "Fm-3m", "property": "surface energy and band edges", "of": {"face": "(2 1 0)", "termination": "F (out of NaInF4), with half a plane of H at 0.11 Å, half a plane of H at 0.64 Å, half a plane of N2F2 at 0.92 Å, half a plane of H at 1.17 Å, half a plane of H at 1.70 Å, NaInF3 (out of NaInF4) at 1.87 Å and 2 H at 2.03 Å beneath it as cut"}, "method": {"name": "r²SCAN on a slab", "program": "dft"}, "notes": ["The cut isn't flat, but goes round some atoms.", "The cut breaks 7.3 Na–F (2.20 Å) bonds per nm², for the two new faces together.", "The slab is bare and stoichiometric. A learned potential (PET-OMat) chose its cut and starting positions, from which r²SCAN relaxed it, with its middle held.", "The remaining notes are on the crystal's structure and ground state.", "The gap in r²SCAN is typically 20 to 30% too narrow, by our tests."], "caution": "Some of these results are doubtful; see the notes after them.", "values": {"surface_energy_J_per_m2": null, "ionisation_energy_eV": null, "electron_affinity_eV": null}, "structure": {"cell": {"a": 8.571}, "sites": [["Na", "4a", 0, 0, 0], ["In", "4b", 0.5, 0.5, 0.5], ["N", "8c", 0.25, 0.25, 0.25], ["H", "32f", 0.1812, 0.1812, 0.1812], ["F", "24e", 0.2569, 0, 0]], "relaxed_in": "r²SCAN", "starting_structure": "a calculated one from the Materials Project", "slab": {"atoms": 162, "thickness_A": 17.2, "surface_cell": {"a": 8.57, "b": 10.5, "gamma": 114.1}}}, "ground_state": {"method": "r²SCAN", "program": "dft", "energy_above_hull_meV_per_atom": 7, "magnetic_order": "none"}, "notes_on_the_results": {"notes": ["More than 3.5 Å below the face, neighbouring atoms move 1.0 Å against each other as the slab relaxes, so it may no longer be a piece of this crystal. So its figures are unreliable, and none is given as a value."], "on_the_method": {"known_error": "None applies, since it gives no value."}}, "run_times": {"this_property": ["The learned potential PET-OMat, first guess at the structure, which DFT may not use (18 atoms): 11 s on 4 vCPUs (AMD EPYC).", "The learned potential PET-OMat, screening and relaxations of candidate slabs, 3 runs (at most 128 atoms): from 7.0 min (1 face) to 24 min (7 faces) on 16 vCPUs (AMD EPYC), summing to 42 min.", "r²SCAN relaxation in a fixed cell, 5 runs (cell with vacuum): from 20 s (72 atoms, 6 k-points, 6 steps) to 80 s (162 atoms, 4 k-points, 10 steps) on 16 vCPUs (AMD EPYC), summing to 3.3 min.", "r²SCAN single point, 5 runs (cell with vacuum): from 18 s (72 atoms, 12 k-points) to 31 s (162 atoms, 6 k-points) on 16 vCPUs (AMD EPYC), summing to 1.9 min.", "r²SCAN single point, 4 runs: from 8 s (18 atoms, 96 k-points) to 26 s (72 atoms, 4 k-points, cell with vacuum) on 4 vCPUs (AMD EPYC), summing to 58 s.", "r²SCAN single point with band energies, 2 runs (cell with vacuum): 39 s (108 atoms, 12 k-points, bands at 16 k-points) and 86 s (162 atoms, 6 k-points, bands at 17 k-points) on 16 vCPUs (AMD EPYC).", "r²SCAN single point with band energies, 2 runs (18 atoms, bands at 1 k-point): 4 s (3×3×3 k-mesh) and 4 s (4×4×4 k-mesh) on 4 vCPUs (AMD EPYC).", "HSE06 single point with band energies (18 atoms, 3×3×3 k-mesh, bands at 2 k-points): 9 s on 16 vCPUs (AMD EPYC).", "HSE06 single point (72 atoms, 4 k-points, cell with vacuum): 48 s on 16 vCPUs (AMD EPYC).", "Together these used 13 vCPU-hours.", "These runs were for 3 cuts of its faces together."]}}